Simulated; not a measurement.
{"formula": "RbNaZrBr6", "space_group": "P-31c", "property": "refractive index and optical absorption", "method": {"name": "r²SCAN+rVV10 by independent particles, moved to HSE06's gap, without excitons, local fields, phonons or spin–orbit coupling", "program": "dft", "known_error": "In our tests on 54 crystals with direct gaps over 1.2 eV, it missed the refractive index measured below the gap by 3% on average, while Abbe numbers were about a quarter too high, and absorption near the edge was often only half the measured."}, "notes": ["The onsets rest on HSE06's gap, which is too narrow in such halides, and leave out excitons, which lower a real edge and so take back part of that error. In our tests on five, that gap lay from 1.5 eV under the measured edge of absorption to 0.3 above it.", "The remaining notes are on the crystal's structure and ground state.", "The gap of a halide in r²SCAN+rVV10 is typically 25 to 35% too narrow, by our tests."], "caution": "Some of these results are doubtful; see the notes after them.", "values": {"refractive_index_at_long_wavelengths": 1.8, "electronic_permittivity": 3.25, "refractive_index_at_589_nm": 1.86, "birefringence_at_long_wavelengths": 0.003, "birefringence_at_589_nm": 0.004, "abbe_number": 18, "onset_of_direct_absorption_at_1_per_μm_eV": 4.19, "onset_above_band_gap_eV": 0.04, "onset_of_direct_absorption_at_10_per_μm_eV": 4.27, "direct_absorption_at_589_nm_per_μm": 0, "efficiency_of_an_ideal_solar_cell_0.5_μm_thick_by_direct_absorption_percent": 0.0}, "structure": {"cell": {"a": 7.32, "c": 13.893}, "sites": [["Rb", "2b", 0, 0, 0], ["Na", "2c", "1/3", "2/3", 0.25], ["Zr", "2d", "2/3", "1/3", 0.25], ["Br", "12i", 0.0289, 0.3892, 0.6387]], "relaxed_in": "r²SCAN+rVV10", "starting_structure": "a calculated one from the Alexandria database"}, "ground_state": {"method": "r²SCAN+rVV10", "program": "dft", "energy_above_hull_meV_per_atom": 42, "magnetic_order": "none"}, "notes_on_the_results": {"notes": ["Every transition is moved up by 0.79 eV, which makes the least direct gap 4.17 eV, as in HSE06. The band gap in HSE06 is 4.15 eV, and without phonons nothing is absorbed between the two.", "The transition across r²SCAN+rVV10's least direct gap, at Γ, is weak: its Kane energy 2|p|²/m is 0.03 eV, as a mean over polarisations (0.05 across c and 0.00 along c). That is summed over the 2 transitions within about 0.03 eV of the lowest. The first transition at that point whose mean Kane energy is 1 eV or more lies 0.13 eV higher.", "The polarisations' onsets lie close together: their spread, from where one reaches 1 per μm to where all do, is 0.01 eV.", "Up to 11 eV, the mean ε₂, smoothed by 0.1 eV, has peaks of 6.1 at 4.8 eV, 4.0 at 6.8 eV, 4.7 at 7.8 eV and 3.2 at 9.3 eV.", "Spin–orbit coupling, which is left out, narrows the band gap by 0.09 eV, and may move the onsets by as much."]}, "run_times": {"this_property": ["HSE06 single point with band energies (18 atoms, 12 k-points, bands at 4 k-points): 32 s on 16 vCPUs (Intel Xeon).", "r²SCAN+rVV10 single point with independent-particle optics (18 atoms, 32 k-points, 192 bands, k·p interpolation between the k-points): 3.2 min on 4 vCPUs (Intel Xeon).", "r²SCAN+rVV10 single point with independent-particle optics (18 atoms, 32 k-points, 1 k-point for the optics, 54 empty bands): 98 s on 4 vCPUs (Intel Xeon).", "Together these used 28 vCPU-minutes."]}}